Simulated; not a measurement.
{"formula": "CoAs3", "space_group": "Im-3", "property": "the electronic and static permittivities, Born charges and optical vibrations at Γ", "method": {"name": "the dielectric response, starting from the crystal as relaxed in HSEsol", "program": "our DFT code", "as_run": ["Our DFT code calculated the response to a field and the vibrations at Γ by perturbation theory in HSEsol, for the relaxed crystal. The force constants come from a coarser k-mesh than usual, and are corrected by the change that r²SCAN shows between the two."], "in_general": "Perturbation theory gives the electronic permittivity and, except in most magnets, the Born charges. Where it can't take the ground state's functional, another stands in. Harmonic vibrations give the ions' part. Against measurements, r²SCAN's electronic permittivity was typically 5% off (HSE06's 2%), at worst 31% high or 66% low, and the top frequency 3%. Across 120 crystals, r²SCAN's static permittivity was typically 4% off below 20, and 21% above. Our DFT code gives the electrons' response and force constants. A repeat uses VASP. Our own scripts take slopes where runs give only forces or Berry phases, impose symmetry and sum rules, find the modes, and apply Gonze and Lee's formulas."}, "notes": ["Our DFT code calculated the response to a field and the vibrations at Γ by perturbation theory in HSEsol, for the relaxed crystal. The force constants come from a coarser k-mesh than usual, and are corrected by the change that r²SCAN shows between the two."], "caution": "Some of these results are doubtful; see the notes after them.", "values": {"electronic_permittivity": null, "static_permittivity": null, "refractive_index": null, "birefringence": null, "lowest_optical_vibration_at_Γ_in_cm⁻¹": null, "highest_vibration_at_Γ_without_the_longitudinal_shift_in_cm⁻¹": null, "highest_vibration_at_Γ_with_the_longitudinal_shift_in_cm⁻¹": null}, "structure": {"cell": {"a": 8.095}, "sites": [["Co", "8c", 0.25, 0.25, 0.25], ["As", "24g", 0, 0.1508, 0.3425]], "relaxed_in": "HSEsol", "starting_structure": "a measured one from the Crystallography Open Database"}, "notes_on_the_results": {"notes": ["This tool's values are printed only as calculated, and are too unsure to count as results. The response to a field didn't converge with the k-points of our usual mesh, and no finer one was run.", "Electronic permittivity ε∞, with the ions held: 16.32. Well below the gap and above the vibrations, the mean gives a refractive index of 4.039.", "Born charges in e, as means over directions: Co −4.42, As +1.47 (principal values +0.88, +1.37 and +2.17).", "Static permittivity, with the ions free and the cell held: 20.2. Of the 3.93 that the ions add to the mean, 1.46 comes from the vibration at 316 cm⁻¹ (kinetic energy 78% Co and 22% As), 1.21 from that at 174 cm⁻¹ (86% As and 14% Co) and 1.04 from that at 350 cm⁻¹ (74% Co and 26% As). The polar vibrations' mean frequency, weighted by what each adds and taken over inverse squares, is 242 cm⁻¹.", "Optical vibrations at Γ, without the longitudinal shift, run from 129 to 350 cm⁻¹, and number 45. The lowest one's kinetic energy is 98% As, and the highest one's 74% Co and 26% As. With the field that a long polar wave brings, the highest frequency in any direction is 366 cm⁻¹."], "on_the_method": {"caveats": ["This tool's values are printed only as calculated, and are too unsure to count as results."]}}, "run_times": {"this_calculation": ["Our DFT code, HSEsol DFPT Γ-point phonons with their ground state (16 atoms, 3×3×3 k-mesh): 8.8 min on 16 vCPUs (AMD EPYC).", "Our DFT code, r²SCAN DFPT Γ-point phonons with their ground state, 2 runs (16 atoms): 90 s (3×3×3 k-mesh) and 11 min (6×6×6 k-mesh) on 16 vCPUs (AMD EPYC).", "Our DFT code, HSEsol single point (16 atoms, 3×3×3 k-mesh): 47 s on 16 vCPUs (AMD EPYC).", "Our DFT code, HSEsol DFPT permittivity and Born charges with their ground state (16 atoms, 3×3×3 k-mesh): 3.1 min on 16 vCPUs (AMD EPYC).", "Together these used 6.8 vCPU-hours."]}}